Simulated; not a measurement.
{"material": "amorphous Hf₅₄Sr₄₆ oxide", "family": "amorphous high-κ oxides", "design": {"base": "Hf", "second": "Sr", "second_percent": 46, "third": null, "third_percent": 0, "fourth": null, "fourth_percent": 0, "nitrogen": 0}, "nominal_atomic_percent": {"Hf": 21.26, "O": 60.63, "Sr": 18.11}, "method": "One cell of this glass, which learned potentials quenched from the melt and DFT then relaxed. One cell's values scatter about the glass's. Springs kept the hot anions from pairing. So fast a quench leaves more disorder than a real glass has, and the composition may really crystallise or unmix. VASP then calculated the cells in r²SCAN+rVV10 at one k-point, without spin. A cell counts as relaxed if no force is over 0.15 eV/Å. A learned potential proposes how the ions follow a strain or a field, and directions in which it slides are pinned. That can leave one cell's modulus a fifth too high. The moduli are Voigt's averages, an upper bound. Neighbours are counted within 1.32 times the cation's usual distance to its three nearest anions, and their means are over the cations. The mean bond length averages each kind of bond's median. The formation energy is from the elements' crystals and molecules, whose runs had their own cutoff and k-meshes, with no correction. The electrons' responses are plain r²SCAN's. The spectrum is of independent electrons on a finer mesh, with the empty bands raised by HSE06's shift. Tauc's line is fitted where α is 30,000 to 200,000 per cm, and no gap is given where it ends well below the cells' lowest transitions. The index is at 633 nm, from ε∞ in a finite field, with that spectrum's dispersion.", "check_against_measurements": {"summary": "Against measurements on dense films and bulk glasses of oxides and oxynitrides, this method's mean error, and its root-mean-square error in a change, were: density 1% low and 5% (45 cases); Young's modulus 18% low and 21% (29 cases); index 1% high and 3% (34 cases); dielectric constant κ 3% low and 37% (76 cases); Tauc gap 13% low and 23% (31 cases, and 1 with no value). Over amorphous materials of all sorts, they were 1% high and 2% for 50 bond lengths, and 1% high and 13% for 53 coordination numbers. No formation energy or thermal conductivity was compared.", "properties": {"density": {"bar": "met", "least_change_taken_as_resolved": "12%"}, "Young's modulus": {"bar": "missed, with an error in a change of 21% (23% among films), against a bar of 11% and 64% for predicting no change", "least_change_taken_as_resolved": "26%"}, "refractive index": {"bar": "missed, with an error in a change of 4.1% among films, against a bar of 3.5% and 19% for predicting no change", "least_change_taken_as_resolved": "7%"}, "dielectric constant κ": {"bar": "missed, with an error in a change of 37% (45% among films), against a bar of 15% and 90% for predicting no change", "least_change_taken_as_resolved": "57%"}, "Tauc gap": {"bar": "missed, with an error in a change of 23%, against a bar of 9% and 39% for predicting no change", "least_change_taken_as_resolved": "26%"}, "mean bond length": {"bar": "missed, with an error in a change of 2.7% among films, against a bar of 2% and 22% for predicting no change", "least_change_taken_as_resolved": "4%"}, "mean coordination number": {"bar": "missed, with an error in a change of 13% (15% among films), against a bar of 10% and 69% for predicting no change", "least_change_taken_as_resolved": "17%"}}}, "atoms_in_the_cell": {"Hf": 21, "O": 60, "Sr": 18}, "density_g_per_cm3": 6.74, "youngs_modulus_gpa": 89.229, "mean_coordination": 6.051, "mean_bond_length_angstrom": 2.293, "formation_energy_ev_per_atom": -3.542, "static_dielectric_constant": 14.474, "refractive_index": 1.887, "tauc_gap_ev": 5.332, "bulk_modulus_gpa": 80.142, "shear_modulus_gpa": 33.942, "electronic_dielectric_constant": 3.465, "hse06_gap_between_levels_at_gamma_ev": 4.755, "failures": [], "structure_from_the_learned_potential": {"cubic_cell_side_angstrom": 11.588, "positions_angstrom": {"Hf": [[9.759, 5.206, 7.058], [1.836, 3.463, 0.799], [6.758, 1.186, 2.488], [6.436, 4.353, 8.936], [0.6, 3.062, 6.942], [3.499, 0.236, 0.951], [6.068, 9.806, 10.887], [8.857, 10.752, 8.517], [9.174, 8.863, 6.259], [6.3, 6.887, 0.588], [5.278, 9.106, 2.584], [0.408, 7.811, 4.383], [8.493, 4.247, 0.662], [8.025, 0.978, 10.792], [1.202, 10.119, 2.326], [3.198, 9.183, 5.029], [5.659, 1.332, 8.75], [5.246, 2.957, 0.176], [2.658, 2.531, 9.215], [0.465, 5.875, 10.305], [3.568, 10.564, 7.883]], "O": [[2.048, 6.706, 9.285], [6.639, 7.829, 10.319], [0.284, 4.939, 6.26], [6.207, 2.908, 7.576], [9.9, 9.049, 8.513], [6.777, 8.885, 1.056], [2.571, 3.483, 7.426], [9.024, 4.391, 5.391], [0.468, 2.109, 0.251], [1.595, 3.352, 2.755], [10.1, 5.083, 11.087], [1.217, 9.79, 4.367], [6.323, 10.844, 2.94], [1.911, 10.568, 0.417], [7.913, 10.403, 10.428], [6.914, 2.688, 10.255], [4.638, 9.583, 9.425], [2.964, 11.005, 5.934], [0.702, 8.141, 2.381], [8.788, 6.942, 6.512], [6.872, 3.077, 1.448], [5.708, 7.081, 2.615], [3.867, 4.21, 0.883], [9.839, 0.457, 9.848], [8.486, 8.984, 4.425], [7.608, 0.801, 8.587], [4.613, 10.183, 0.754], [7.347, 1.457, 4.298], [7.552, 9.531, 7.343], [6.272, 5.013, 11.127], [2.235, 7.205, 4.88], [8.18, 0.471, 1.26], [0.606, 1.965, 5.346], [5.149, 9.126, 4.657], [11.005, 10.857, 2.139], [10.942, 5.981, 8.612], [0.885, 1.73, 8.54], [3.283, 8.978, 2.848], [3.116, 1.897, 11.427], [10.265, 3.194, 7.543], [2.491, 0.176, 2.646], [1.707, 10.257, 8.637], [9.167, 2.472, 11.552], [3.555, 8.586, 6.965], [4.29, 7.257, 0.336], [5.864, 0.472, 10.78], [5.105, 5.687, 8.268], [11.504, 7.674, 10.862], [10.616, 6.518, 3.85], [8.222, 5.047, 8.468], [1.276, 5.462, 0.695], [9.61, 4.043, 2.216], [4.839, 1.558, 1.835], [9.568, 11.124, 6.639], [3.583, 0.78, 8.945], [8.189, 6.29, 1.199], [11.192, 8.641, 6.023], [5.336, 11.536, 7.334], [4.568, 3.231, 9.706], [1.615, 4.009, 10.168]], "Sr": [[10.685, 2.943, 9.9], [3.8, 5.543, 10.366], [2.841, 5.908, 7.009], [10.437, 1.62, 1.845], [0.482, 8.245, 8.213], [2.715, 8.697, 10.789], [8.278, 2.238, 6.391], [0.406, 11.192, 6.246], [3.113, 6.445, 2.3], [5.84, 7.951, 7.902], [10.741, 6.544, 1.439], [9.039, 7.173, 9.852], [8.135, 6.301, 4.052], [6.666, 10.857, 5.405], [0.523, 11.576, 10.342], [8.734, 9.879, 2.156], [11.145, 4.159, 4.038], [2.775, 1.824, 4.232]]}}, "structure_relaxed_by_dft": {"cubic_cell_side_angstrom": 11.569, "positions_angstrom": {"Hf": [[9.762, 5.194, 7.045], [1.84, 3.458, 0.809], [6.746, 1.191, 2.486], [6.434, 4.341, 8.916], [0.607, 3.058, 6.942], [3.487, 0.24, 0.935], [6.044, 9.798, 10.87], [8.831, 10.731, 8.507], [9.167, 8.841, 6.262], [6.288, 6.879, 0.582], [5.266, 9.09, 2.578], [0.413, 7.805, 4.371], [8.479, 4.259, 0.654], [8.009, 0.988, 10.765], [1.209, 10.104, 2.323], [3.194, 9.166, 5.01], [5.639, 1.332, 8.724], [5.238, 2.937, 0.169], [2.651, 2.523, 9.219], [0.466, 5.86, 10.304], [3.562, 10.55, 7.853]], "O": [[2.053, 6.692, 9.279], [6.613, 7.824, 10.3], [0.285, 4.937, 6.255], [6.199, 2.9, 7.546], [9.898, 9.037, 8.49], [6.761, 8.875, 1.054], [2.568, 3.491, 7.43], [9.022, 4.369, 5.377], [0.471, 2.098, 0.261], [1.64, 3.351, 2.775], [10.092, 5.086, 11.068], [1.201, 9.778, 4.365], [6.298, 10.832, 2.936], [1.905, 10.56, 0.413], [7.889, 10.392, 10.407], [6.896, 2.683, 10.221], [4.608, 9.575, 9.414], [2.966, 11.001, 5.901], [0.725, 8.12, 2.368], [8.773, 6.919, 6.51], [6.869, 3.068, 1.433], [5.699, 7.059, 2.608], [3.855, 4.203, 0.867], [9.813, 0.474, 9.83], [8.469, 8.963, 4.424], [7.584, 0.79, 8.577], [4.598, 10.164, 0.756], [7.367, 1.448, 4.285], [7.543, 9.495, 7.35], [6.277, 5.007, 11.098], [2.24, 7.184, 4.857], [8.157, 0.472, 1.254], [0.604, 1.953, 5.346], [5.15, 9.092, 4.651], [10.982, 10.836, 2.135], [10.932, 5.969, 8.603], [0.881, 1.731, 8.538], [3.266, 8.986, 2.845], [3.107, 1.899, 11.385], [10.255, 3.19, 7.543], [2.5, 0.17, 2.642], [1.685, 10.26, 8.592], [9.143, 2.483, 11.532], [3.53, 8.576, 6.953], [4.273, 7.251, 0.336], [5.827, 0.488, 10.761], [5.101, 5.679, 8.244], [11.504, 7.682, 10.84], [10.597, 6.51, 3.847], [8.226, 5.027, 8.461], [1.247, 5.449, 0.722], [9.592, 4.059, 2.213], [4.826, 1.557, 1.822], [9.528, 11.106, 6.615], [3.575, 0.782, 8.899], [8.179, 6.3, 1.188], [11.182, 8.622, 6.025], [5.336, 11.494, 7.311], [4.566, 3.226, 9.681], [1.609, 4.015, 10.173]], "Sr": [[10.671, 2.943, 9.891], [3.809, 5.533, 10.339], [2.833, 5.917, 7.006], [10.404, 1.616, 1.842], [0.491, 8.221, 8.209], [2.689, 8.677, 10.776], [8.288, 2.217, 6.393], [0.398, 11.169, 6.264], [3.091, 6.421, 2.296], [5.814, 7.946, 7.9], [10.711, 6.56, 1.435], [9.022, 7.158, 9.817], [8.13, 6.268, 4.044], [6.683, 10.82, 5.396], [0.496, 11.536, 10.325], [8.712, 9.868, 2.172], [11.141, 4.151, 4.026], [2.794, 1.772, 4.266]]}}, "run_times": ["melt and quench on the learned potential PET-MAD-S 1.6 (with VASP's single points, to correct its pressure), 6 runs (99 atoms): 5,828 to 7,286 s each on 4 vCPUs (Intel Xeon).", "r²SCAN+rVV10 relaxation in VASP, 6 runs (99 atoms): 505 to 1,913 s each on 16 vCPUs (AMD EPYC, Intel Xeon).", "r²SCAN response to a field in VASP, 4 runs (99 atoms): 1,070 to 2,407 s each on 16 vCPUs (AMD EPYC, Intel Xeon).", "r²SCAN+rVV10 force constants in VASP, 4 runs (99 atoms): 557 to 856 s each on 16 vCPUs (AMD EPYC, Intel Xeon).", "r²SCAN+rVV10 elastic constants in VASP, 6 runs (99 atoms): 838 to 1,699 s each on 16 vCPUs (AMD EPYC, Intel Xeon).", "HSE06 levels in VASP, 4 runs (99 atoms): 261 to 386 s each on 16 vCPUs (AMD EPYC).", "r²SCAN optical spectrum in VASP, 4 runs (99 atoms): 525 to 1,465 s each on 16 vCPUs (AMD EPYC, Intel Xeon)."]}